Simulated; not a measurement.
{"formula": "Rb2Ag2TiSe4", "space_group": "C222", "property": "orbital make-up of the electronic states", "method": {"name": "r²SCAN+rVV10, with Löwdin's projections of the states", "program": "our DFT code", "known_error": "In our tests on 61 crystals, our DFT code and VASP agreed within 0.05 eV on a centre and 1 point on a share nine times in ten, but another choice of orbitals often changes a share by 10 to 60% of itself, and typically moves a centre by 0.1 eV, or by 0.3 for an early metal's d and 0.7 for a metal's p."}, "notes": ["Our DFT code projects the states on free atoms' orbitals, made orthogonal by Löwdin's method, and our own script averages over energy, so counts and shares are approximate.", "A shell's centre is the mean energy of the middle 80% of its filled states, over all its element's atoms, and its marks are the means around their 10% and 90% points. Its count includes its share of the bonds, so a formally empty shell has one too.", "Energies are from the valence-band top, and states are counted down to −12 eV, or −17 for Rb 4p, Ti 3d and Se 4p. A shell may have gaps between its marks, so its centre is a mean and needn't be a level. Weight in a distant band can pull a mark far out, and the centre too.", "The shares of the highest filled and the lowest empty state are means over any states that are degenerate with them. Those within 0.3 eV can differ, since a flatter band nearby can outweigh that state.", "The rest of the states lies in shells that aren't named, such as most elements' outer s, or in no orbital, as between the atoms. Most metals' empty p shells aren't projected on, so their neighbours' counts and shares take in part of that weight.", "These states are calculated without spin–orbit coupling, which would split Rb 4p and Se 4p.", "The remaining notes are on the crystal's structure and ground state.", "r²SCAN+rVV10 puts Cu's and Ag's filled d levels too high, so such a compound's gap is typically 0.6 to 1.1 eV too narrow, and can close."], "structure": {"cell": {"a": 6.137, "b": 13.607, "c": 6.1}, "sites": [["Rb", "4k", 0.25, 0.25, 0.268], ["Ag", "2a", 0, 0, 0], ["Ag", "2c", 0.5, 0, 0.5], ["Ti", "2b", 0, 0.5, 0], ["Se", "8l", 0.2229, 0.3913, 0.7781]], "relaxed_in": "r²SCAN+rVV10", "starting_structure": "a calculated one, made by putting other elements into a structure from the Materials Project or the Crystallography Open Database and relaxing it with the learned potential PET-OMat"}, "values": {"filled_shells": {"Rb 4p": {"electrons_per_atom": 6.0, "centre_eV": -11.12, "lower_mark_eV": -11.2, "upper_mark_eV": -11.0}, "Ag 4d": {"electrons_per_atom": 9.8, "centre_eV": -3.78, "lower_mark_eV": -4.6, "upper_mark_eV": -1.7}, "Ti 3d": {"electrons_per_atom": 2.8, "centre_eV": -2.23, "lower_mark_eV": null, "upper_mark_eV": -1.1}, "Se 4p": {"electrons_per_atom": 4.9, "centre_eV": -2.4, "lower_mark_eV": -4.5, "upper_mark_eV": -0.6}}, "shares_within_0.3_eV_of_the_valence_band_top_percent": {"Se 4p": 76, "Ag 4d": 19, "Ti 3d": 1, "the rest": 3}, "shares_within_0.3_eV_of_the_conduction_band_bottom_percent": {"Ti 3d": 68, "Se 4p": 17, "Ag 4d": 2, "the rest": 13}, "shares_of_the_highest_filled_state_percent": {"Se 4p": 75, "Ag 4d": 22, "the rest": 2}, "shares_of_the_lowest_empty_state_percent": {"Ti 3d": 67, "Se 4p": 15, "the rest": 18}}, "ground_state": {"method": "r²SCAN+rVV10", "program": "our DFT code", "energy_above_hull_meV_per_atom": 0, "magnetic_order": "none"}, "notes_on_the_results": {"notes": ["Part of Ti 3d lies far down, among the s bands, which pull its lower mark down to −6.1 eV, so that isn't given as a value.", "The highest energy at which Rb 4p holds most of the states is −11.00 eV, and the next band begins 5.95 eV above that."]}, "run_times": {"this_property": ["Our DFT code, r²SCAN+rVV10 single point with density of states (9 atoms, 100 k-points, 900-point k-mesh for the density of states): 33 s on 16 vCPUs (AMD EPYC)."]}}